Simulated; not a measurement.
{"formula": "Na3LiCoTeO6", "space_group": "C2", "property": "effective masses", "method": {"name": "r²SCAN+U without spin–orbit coupling or phonons, as the bare bands' conductivity masses, averaged over each edge's carriers at 300 K", "program": "The DFT code and BoltzTraP2 26.3.1"}, "notes": ["A carrier's mass is the harmonic mean over directions.", "The distance to the next band is the least at one k-point, among the states within 0.1 eV of the edge.", "A density-of-states mass is that of one band with both spins which would hold as many carriers.", "The moments are held in their order, which a real crystal may have lost at 300 K. Another order, even of nearly the same energy, can halve or double a heavy mass.", "Values are capped at 50 mₑ. A heavier mass is only rough, and the interpolation's noise can make it far too light.", "These masses can depend strongly on the U, and with the same U two codes differed by a quarter in one of our tests. Real carriers in such a crystal may hop as small polarons, which are left out.", "Coordinates of k are in the reciprocal axes of the conventional cell.", "The remaining notes are on the crystal's structure and ground state.", "In our tests on oxides, the gap in r²SCAN with a U missed measured ones by 0.5 eV on average, and was about as often too wide as too narrow.", "r²SCAN+U can choose the wrong magnetic order, or give one to a crystal that really has none."], "caution": "Some of these results are doubtful; see the notes after them.", "values": {"electron_mass_mₑ": 0.49, "electron_masses_by_direction_mₑ": {"at 11° from the normal to the bc plane": 0.47, "across that direction": 0.5}, "electron_density_of_states_mass_mₑ": 0.33, "effective_density_of_conduction_states_at_300_K_per_cm3": 4.7e+18, "conduction_bottom_at": "Γ", "distance_to_the_next_conduction_band_of_its_spin_eV": 0.95, "distance_to_the_conduction_bottom_of_the_other_spin_eV": 0.05, "hole_mass_mₑ": 11, "hole_masses_by_direction_mₑ": {"along b": 6.0, "along a": 9.6, "normal to the ab plane": "over 50"}, "hole_density_of_states_mass_mₑ": 11, "effective_density_of_valence_states_at_300_K_per_cm3": 8.9e+20, "valence_top_at": "zone-boundary point k = (0, 0, 0.5)", "distance_to_the_next_valence_band_of_its_spin_eV": 0.03, "distance_to_the_valence_top_of_the_other_spin_eV": 0.09}, "structure": {"cell": {"a": 5.333, "b": 9.218, "c": 5.604, "beta": 108.81}, "sites": [["Na", "2a", 0, 0, 0], ["Na", "2a", 0, 0.3189, 0], ["Na", "2a", 0, 0.6717, 0], ["Li", "2b", 0, 0.1623, 0.5], ["Co", "2b", 0, 0.8307, 0.5], ["Te", "2b", 0, 0.4967, 0.5], ["O", "4c", 0.2139, 0.6504, 0.7068], ["O", "4c", 0.2254, 0.3462, 0.7062], ["O", "4c", 0.2334, 0.4932, 0.2959]], "relaxed_in": "r²SCAN+U (U = 2.3 eV on Co)", "starting_structure": "a calculated one from the Open Quantum Materials Database"}, "ground_state": {"method": "r²SCAN+U", "program": "dft", "energy_above_hull_meV_per_atom": 0, "magnetic_order": "ferromagnetic", "kind_of_order_is_decided_in_this_method": false}, "notes_on_the_results": {"notes": ["Holes, whose edge lies at the zone-boundary point k = (0, 0, 0.5): 5.99 mₑ along b, 9.60 along a and 110 normal to the ab plane, with a harmonic mean of 10.7. Their density-of-states mass, that of one band with both spins which would hold as many carriers as all their valleys do, is 10.8 mₑ. At the edge's own wavevector, the next band of its spin lies 0.47 eV lower. Among the states within 0.1 eV of the edge, that vertical distance falls to about 0.03 eV. The other spin's edge lies about 0.09 eV lower.", "The remaining notes are on the crystal's structure and ground state.", "The magnetic order is undecided, since the lowest states are too close to rank with confidence."], "on_the_method": {"known_error": "We have no test on magnets or on bands as narrow as its holes', whose masses depend strongly on the functional and the U, and whose real carriers often hop as small polarons."}}, "run_times": {"this_property": ["r²SCAN+U single point with band energies, 5 runs (12 atoms, 288 k-points, spin-polarised): from 33 s (bands at 129 k-points) to 70 s (bands at 320 k-points) on 16 vCPUs (Intel Xeon), summing to 3.7 min.", "BoltzTraP2, band interpolation and Boltzmann transport (12 atoms, 6 bands, 517 irreducible k-points): 14 s on 4 vCPUs (AMD EPYC).", "Together these used 60 vCPU-minutes."]}}